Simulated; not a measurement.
{"formula": "Zr3RuCu2", "space_group": "P-3m1", "property": "electric field gradients and quadrupole couplings", "method": {"name": "r²SCAN", "program": "dft", "known_error": "In our tests on 74 crystals, 83 quadrupole couplings of various elements lay typically 10% from the measured ones, and within 25% four times in five, though small ones can be far off."}, "notes": ["The gradients are for atoms at rest. Vzz is the tensor's principal value of largest size. A coupling is the size of eQVzz/h, for the isotope's tabulated quadrupole moment Q (Stone, IAEA, INDC(NDS)-0833, 2021). A site's number counts its element's sites in the structure's order."], "caution": "Some of these results are doubtful; see the notes after them.", "values": {"sites": {"Zr1": {"Vzz_1e21_V_per_m2": -2.5, "asymmetry": 0.0, "isotope": "91Zr", "quadrupole_coupling_size_MHz": 10.6, "highest_NQR_line_MHz": 3.19}, "Zr2": {"Vzz_1e21_V_per_m2": 0.52, "asymmetry": 0.0, "isotope": "91Zr", "quadrupole_coupling_size_MHz": 2.21, "highest_NQR_line_MHz": 0.663}, "Ru": {"Vzz_1e21_V_per_m2": -1.51, "asymmetry": 0.0, "isotope": "101Ru", "quadrupole_coupling_size_MHz": 16.7, "highest_NQR_line_MHz": 5.02}, "Cu": {"Vzz_1e21_V_per_m2": -0.1, "asymmetry": 0.0, "Vzz_axis": "along c (towards a neighbouring Zr)", "isotope": "63Cu", "quadrupole_coupling_size_MHz": 0.523, "highest_NQR_line_MHz": 0.262}}}, "structure": {"cell": {"a": 4.6, "c": 5.673}, "sites": [["Zr", "1a", 0, 0, 0], ["Zr", "2d", "1/3", "2/3", 0.337], ["Ru", "1b", 0, 0, 0.5], ["Cu", "2d", "1/3", "2/3", 0.8455]], "relaxed_in": "r²SCAN", "starting_structure": "a calculated one from the Alexandria database"}, "ground_state": {"method": "r²SCAN", "program": "dft", "energy_above_hull_meV_per_atom": 38, "magnetic_order": "none"}, "notes_on_the_results": {"notes": ["By Löwdin's projections, Cu's d orbitals hold 9.66 electrons, and dxy + dx²−y² − (dxz + dyz)/2 − dz² is 0.00, with z along the axis of Vzz. These counts move charge from anions to cations, so they compare only between sites with like neighbours, and to about 0.03 electron. A positive imbalance makes Vzz more positive, but uneven p orbitals, which aren't counted, often outweigh it.", "At Zr1, Zr2 and Ru, a coarser mesh of k-points may change the gradient by up to a quarter, or by 0.04 × 10²¹ V/m² where it is small."]}, "run_times": {"this_property": ["r²SCAN single point with electric field gradients (6 atoms, 3,888 k-points): 16 s on 16 vCPUs (AMD EPYC).", "r²SCAN single point with electric field gradients (6 atoms, 2,112 k-points): 21 s on 4 vCPUs (AMD EPYC).", "r²SCAN single point (6 atoms, 972 k-points): 14 s on 4 vCPUs (AMD EPYC).", "Together these used 6.6 vCPU-minutes."]}}